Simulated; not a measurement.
{"formula": "Cu2GeS3", "space_group": "P31m", "property": "optical response and colour of a metal", "method": {"name": "r²SCAN", "program": "dft", "known_error": "In our tests on 21 metals, its reflectance near 633 nm missed the measured one by 4 percentage points in the median, but by 19 to 28 in copper, TiN and AuAl₂, and in an earlier test by 38 in VN."}, "notes": ["The spectrum is that of independent particles, without local fields or spin–orbit coupling. The free electrons' damping isn't calculated, but taken as 0.1 eV. The transitions between bands are smeared by 0.1 eV, and their lifetimes, which would smooth peaks and dips, are left out.", "A reflectance is a flat surface's at normal incidence, and the colour is that of its mirror reflection in daylight. They and ε are means over polarisations. The film is free-standing and has that mean ε, and the sunlight is AM1.5G. The sphere is far smaller than the wavelength, and a value for a range is a mean over photon energy.", "r²SCAN puts the filled d bands of Cu too high, so any transitions from them begin too low, in a true metal by some tenths of an eV.", "The lowest plasmon is taken as the first energy at which ε₁ rises through zero with an ε₂ under 2, or under 5 if that zero is sharp. The strongest peak of energy loss can lie far higher. Over 8 eV ε₁ often grazes zero, so the plasmon can be many eV wide, and another zero could have counted. Its energy hasn't been tested against measurement."], "values": {"unscreened_plasma_energy_of_free_electrons_eV": 1.19, "least_unscreened_plasma_energy_over_polarisations_eV": 1.01, "polarisation_of_plasmon_and_onset": "across c", "lowest_plasmon_eV": 19.27, "interband_onset_eV": null, "reflectance_percent": {"450 nm": 29, "550 nm": 33, "633 nm": 32, "650 nm": 32}, "permittivity_at_633_nm": {"ε1": 10, "ε2": 6.0}, "interband_ε2": {"0.5 eV": 6.6, "0.75 eV": 9.0, "1 eV": 6.4, "1.25 eV": 4.8, "1.5 eV": 3.4, "2 eV": 6.1, "3 eV": 7.2, "5 eV": 7.7}, "colour_CIELAB": {"L*": 64, "a*": -3, "b*": 3, "C*": 4}, "sunlight_absorbed_by_an_opaque_piece_percent": 70, "daylight_through_a_10_nm_film_percent": 47, "width_of_hyperbolic_range_eV": 0.0, "absorption_of_a_small_sphere_in_water_um2_per_um3": {"400 to 700 nm": 11, "700 to 1350 nm": 4.5}, "mean_interband_ε2_from_800_to_2500_nm": 6.2}, "structure": {"cell": {"a": 6.454, "c": 6.15}, "sites": [["Cu", "1a", 0, 0, 0], ["Cu", "3c", 0.3291, 0, 0.4751], ["Ge", "2b", "1/3", "2/3", 0.0037], ["S", "1a", 0, 0, 0.3648], ["S", "2b", "1/3", "2/3", 0.3609], ["S", "3c", 0.3343, 0, 0.8456]], "relaxed_in": "r²SCAN", "starting_structure": "a calculated one from the Open Quantum Materials Database"}, "ground_state": {"method": "r²SCAN", "program": "dft", "energy_above_hull_meV_per_atom": 114, "magnetic_order": "none"}, "notes_on_the_results": {"notes": ["The free electrons' plasma energy is 1.19 eV (1.3 across c and 1.0 along c). The plasmon is given for light polarised across c, where the crystal conducts best. That polarisation's ε₁ first rises through zero at 0.50 eV, but with an ε₂ of 6.0 that is too damped to count as a plasmon. The lowest zero that is sharp, or has little loss, is the plasmon at 19.27 eV.", "Up to 8 eV, the mean ε₂ of the transitions between bands has local peaks of 8.6 at 2.5 eV, 7.8 at 5.1 eV and 7.9 at 6.6 eV. For light polarised across c, the ε₂ of the transitions between bands is already over 1 at 0.3 eV, the lowest energy that is looked at, so no onset is given. A clear window, in which it stays under 1 just above the plasmon, is looked for only where the plasmon lies under 5 eV.", "At 633 nm, depending on the polarisation, it reflects 30% across c and 35% along c, a contrast of 5 points.", "Between 0.5 and 5 eV, a small sphere of it in water absorbs with its most prominent peak at 1.20 eV, where its cross-section for each volume is 5.6 μm² per μm³ and ε is 4.8 + 5.0i for the polarisation that absorbs most. By 5 eV that cross-section has risen further, to 33. The sphere's plasmon needs ε₁ near −3.5 and a small ε₂.", "From 0.3 eV, the lowest energy that is looked at, to 0.49 eV, ε₁ is negative for one polarisation and positive for another, and that is the widest of several such stretches. But to count as hyperbolic it has to be larger in size than ε₂ in both, and no such range is 0.05 eV wide. Within that stretch it comes nearest at 0.38 eV, where ε is −8.7 + 12i across c and 9.2 + 12i along c.", "The remaining notes are on the crystal's structure and ground state.", "Another structure of this formula, one from the Materials Project in space group Cc, lies 105 meV per atom below the crystal."]}, "run_times": {"this_property": ["r²SCAN single point with independent-particle optics (12 atoms, 7×7×7 k-mesh, 137 bands, k·p interpolation between the k-points): 1.8 min on 4 vCPUs (AMD EPYC)."]}}